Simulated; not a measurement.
{"molecule": "SiOFBr", "what": "The cross section and rate for the ionisation of bromofluorooxosilicon by electrons, with its polarisability, in the gas", "formula": "BrFOSi", "about": "Each species is calculated as one molecule in vacuum, in its lowest form found. Molecules are chosen to fill series, and some have never been made.", "series": ["The ions of SiOBrX, in the gas", "The ions of SiOFX, in the gas"], "method": {"structure": "The lowest form found of the neutral, a singlet, from starts that the learned potential OrbMol-v2 proposed. It was relaxed in ωB97X-D3(BJ), in PySCF.", "cross_section": "The binary-encounter-Bethe (BEB) model of Kim and Rudd (Phys. Rev. A 50, 3954), a formula with no fitted constant, on the binding and kinetic energies of Hartree–Fock orbitals from PySCF 2.15.1. Those are in def2-TZVP. The level with the largest share (73%) of the orbital that ωB97X-D3(BJ)'s ion lacks is moved to ωB97M-V's vertical ionisation energy, as is any that lies above that, and the others keep Hartree–Fock's energies, which are often too deep. The rates depend strongly on those levels, so they're rougher than the peak. It's the total over all the ions that a collision gives, but leaves out excitation followed by autoionisation. Orbitals of like energies are listed together. Atoms beyond Ne have that basis uncontracted, and SBKJC core potentials, after Huo and Kim (Chem. Phys. Lett. 319, 576). Ionisation from those cores is left out.", "on_G₀W₀'s_levels": "The same sum, on ωB97X-D3(BJ)'s orbitals in that basis, with their binding energies from PySCF's G₀W₀ (density-fitted, by analytic continuation), and with no level moved. Each estimates a band of the photoelectron spectrum, without spin–orbit coupling, though beyond about 20 eV a real band often breaks up into satellites. Levels that DFT puts deeper than 40 eV only keep DFT's energies, and are marked so. A level's make-up is Löwdin's, in the free atoms' orbitals.", "dipole_and_polarisability": "ωB97M-V without its VV10 term, in PySCF, with all electrons in x2c-TZVPPall and diffuse functions. The polarisability is the electronic part alone, from the dipole in small static fields."}, "checks_against_measurements": ["On 13 measured peak cross sections of main-group molecules (etchants, CO2 and halides of Si, Ga, Ge and Sn), BEB on Hartree–Fock's levels is off by a mean of 1.54 Å² (20.6%), and it misses the limits that were set beforehand (20% in values, 50% in their differences, and 85% of those with the right sign). Its mean signed error is -9.8%, and its largest is 3.71 Å². Its differences between related molecules are 38% off, and 10 of the 11 that are clearly not zero have the right sign. On those 13, BEB on G₀W₀'s levels is off by 22.7%, and misses the limits too. On 7 more (alcohols, oxides of nitrogen and C2H2), which are too few to judge, the two are off by 12.5% and 20.6%, or 16.1% and 19.5% with a rough value for SiMe4.", "The rates, and the cross sections away from the peak, aren't checked.", "On 240 measured photoelectron bands up to 20 eV, of 50 small closed-shell molecules with no metal (matched in order), G₀W₀ is off by a mean of 0.24 eV (1.6%) and at most 1.0 eV, which passes the limit of 3% that was set beforehand. On 58 measured first bands of closed shells, many with heavy atoms, G₀W₀ is off by a mean of 0.15 eV (1.3%) and at most 0.5 eV, which passes the limit of 3% that was set beforehand. Radicals' aren't checked.", "On 16 measured polarisabilities (of hydrides, halides, three metallocenes and OsO4), ωB97M-V is off by a mean of 0.31 Å³ (3.6%), which passes the limit of 6% that was set beforehand, as do its trends. It had no case like this one, so this counts as unchecked."], "vertical_ionisation_energy_eV": {"ωB97M-V": 11.41, "PBE0-D3(BJ)": 11.24, "r²SCAN-D4": 11.12, "B2GP-PLYP-D3(BJ)": 11.52, "CCSD(T)": 11.55}, "Hartree–Fock_orbitals_[binding_eV,kinetic_eV,electrons]": [[12.6, 37.5, 2, "moved to the ionisation energy"], [12.7, 38.0, 2], [13.5, 36.7, 2], [13.7, 30.3, 2], [14.7, 49.0, 2], [16.8, 36.1, 2], [19.8, 79.0, 4], [21.9, 72.5, 2], [29.9, 13.8, 2], [34.6, 71.7, 2], [45.0, 102.4, 2], [558.7, 794.6, 2], [717.1, 1013.4, 2]], "BEB_cross_section_Å²": {"12 eV": 0.0505, "15 eV": 0.655, "20 eV": 2.25, "30 eV": 4.81, "50 eV": 7.17, "70 eV": 7.86, "100 eV": 7.88, "200 eV": 6.52, "500 eV": 3.96, "1000 eV": 2.43}, "its_peak": {"eV": 84, "Å²": 7.95}, "BEB_rate_coefficient_for_Maxwellian_electrons_m³_per_s": {"kT = 2 eV": {"value": 8.8e-17, "with_the_methods'_highest_and_lowest_ionisation_energies": [8.5e-17, 9.7e-17]}, "kT = 3 eV": {"value": 9.7e-16, "with_the_methods'_highest_and_lowest_ionisation_energies": [9.4e-16, 1e-15]}, "kT = 5 eV": {"value": 7.8e-15, "with_the_methods'_highest_and_lowest_ionisation_energies": [7.7e-15, 8e-15]}, "kT = 10 eV": {"value": 4.7e-14, "with_the_methods'_highest_and_lowest_ionisation_energies": [4.7e-14, 4.8e-14]}}, "on_G₀W₀'s_levels": {"G₀W₀_levels_[binding_eV,kinetic_eV,electrons,make-up]": [[11.6, 50.8, 2, "71% O 2p, 23% Br 4p"], [12.0, 45.7, 2, "67% O 2p, 25% Br 4p"], [12.7, 27.7, 2, "72% Br 4p"], [13.0, 25.4, 2, "68% Br 4p"], [13.4, 55.0, 2, "66% O 2p"], [15.7, 40.7, 2, "43% Br 4p, 23% F 2p"], [17.6, 74.8, 4, "86% F 2p"], [19.8, 69.1, 2, "73% F 2p"], [26.0, 15.0, 2, "82% Br 4s"], [29.3, 71.5, 2, "74% O 2s"], [38.8, 102.5, 2, "86% F 2s"], [522.3, 793.9, 2, "100% O 1s", "DFT's"], [675.2, 1012.9, 2, "100% F 1s", "DFT's"]], "BEB_cross_section_Å²": {"12 eV": 0.0275, "15 eV": 0.867, "20 eV": 2.71, "30 eV": 5.53, "50 eV": 8.07, "70 eV": 8.77, "100 eV": 8.73, "200 eV": 7.18, "500 eV": 4.34, "1000 eV": 2.66}, "its_peak": {"eV": 82, "Å²": 8.84}, "BEB_rate_coefficient_for_Maxwellian_electrons_m³_per_s": {"kT = 2 eV": 1.1e-16, "kT = 3 eV": 1.2e-15, "kT = 5 eV": 9.3e-15, "kT = 10 eV": 5.4e-14}, "agreement": "Its first level, at 11.63 eV, is 2% above ωB97M-V's vertical ionisation energy without its spin–orbit shift. Its peak is 11% above that on Hartree–Fock's levels, and its rate at kT = 3 eV is 22% above theirs."}, "in_ωB97M-V": {"dipole_moment_D": 3.19, "mean_polarisability_Å³": 6.95}, "atoms_in_ωB97X-D3(BJ)_Å": "Si 0.000 0.000 0.000; O -0.507 -1.328 -0.489; F -0.411 1.416 -0.552; Br 1.418 0.350 1.580", "run_times": ["ωB97X-D3(BJ) relaxations of a neutral species, with its vibrations, and its single points in four functionals and with spin–orbit coupling, and its ions at that structure, its Hartree–Fock orbitals and its dipole in small fields, in PySCF (4 atoms): 235 s on 4 vCPUs (AMD EPYC).", "ωB97X-D3(BJ) single points of a neutral and its cation, with the neutral's Hartree–Fock orbitals and G0W0 levels, in PySCF (4 atoms): 19 s on 4 vCPUs (AMD EPYC)."]}